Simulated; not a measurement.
{"formula": "BaCrSn2F8", "space_group": "P-1", "property": "magnetic ordering temperature, exchange couplings and magnons", "method": {"name": "r²SCAN+U+rVV10 (U = 1 eV on Cr) fit to collinear orders' energies, with a classical Monte Carlo", "program": "The DFT code and UppASD 6.0.2", "known_error": "On oxides and fluorides with a U it was mostly too low, and came within a quarter of the measured ordering temperature for 7 of 9 in our first test but only 1 of 11 in a second, where it gave 0.1 to 2 times the measured one, and it was far too high for a ferromagnetic iodide."}, "notes": ["The couplings are from the energies of collinear orders, with the relaxed crystal held. 14 runs were made, in cells of up to 24 atoms. The k-meshes have 27 to 36 points.", "The magnons are from linear spin-wave theory without anisotropy.", "The Curie–Weiss temperature is much rougher than an ordering temperature, and can have the wrong sign where couplings compete.", "A coupling's neighbours are the number of such pairs that an atom of its first site has, on average.", "With the same couplings, quantum spins S would have mean-field and Curie–Weiss temperatures (S + 1)/S times as large as these classical ones.", "With a U the couplings and magnons may still be too strong. Classical spins order too low, which can hide that in the temperature.", "The values leave out spin–orbit coupling.", "The remaining notes are on the crystal's structure and ground state.", "In our tests on five chlorides and bromides, the gap in r²SCAN with a U was up to 1.5 eV too narrow. We have tested no fluoride, whose gap may be several eV too narrow.", "r²SCAN+U+rVV10 can choose the wrong magnetic order, or give one to a crystal that really has none."], "caution": "The crystal's structure or ground state is in some doubt; see the notes after the results.", "structure": {"cell": {"a": 4.199, "b": 6.333, "c": 7.556, "alpha": 79.88, "beta": 68.04, "gamma": 87.25}, "sites": [["Ba", "1a", 0, 0, 0], ["Cr", "1b", 0, 0, 0.5], ["Sn", "2i", 0.3545, 0.4952, 0.2651], ["F", "2i", 0.2227, 0.8522, 0.6679], ["F", "2i", 0.1153, 0.404, 0.8117], ["F", "2i", 0.2984, 0.8655, 0.2792], ["F", "2i", 0.5243, 0.7009, -0.0297]], "relaxed_in": "r²SCAN+U+rVV10 (U = 1 eV on Cr)", "starting_structure": "a calculated one from the Alexandria database"}, "values": {"neel_temperature_K": 3.8, "mean_field_temperature_K": 7.4, "curie_weiss_temperature_K": -1.4, "model_keeps_the_order": true, "magnon_bandwidth_meV": 1.3, "fastest_magnon_speed_km_per_s": 0.44, "slowest_magnon_speed_km_per_s": 0.09, "mean_spins_with_what_they_induce_μB": {"Cr": 4.0}, "chief_couplings": [{"pair": "Cr–Cr", "distance_Å": 4.2, "neighbours": 2, "spins": "opposed", "J_meV": -0.59}, {"pair": "Cr–Cr", "distance_Å": 6.33, "neighbours": 2, "spins": "parallel", "J_meV": 0.39}, {"pair": "Cr–Cr", "distance_Å": 7.14, "neighbours": 2, "spins": "opposed", "J_meV": -0.01}, {"pair": "Cr–Cr", "distance_Å": 7.43, "neighbours": 2, "spins": "opposed", "J_meV": 0.04}]}, "ground_state": {"method": "r²SCAN+U+rVV10", "program": "dft", "energy_above_hull_meV_per_atom": 72, "magnetic_order": "antiferromagnetic"}, "notes_on_the_results": {"notes": ["They are fitted to E = −Σ J e·e over pairs of unit vectors, so a positive J favours parallel spins. There are 5 couplings, out to 7.6 Å, which take in those of longer bonds. Of the couplings, 1 is too small to tell from none, and taken as none. The fit misses the energies by 0.01 meV per spin, where those energies span 2.0 meV per spin.", "All of one atom's couplings add up to: Cr +1.91 meV. In such a sum each counts as positive where it favours this order. In the model, parallel spins lie 1.1 meV per spin above this order, with the structure held.", "In the model this order is stable against every small turn, so no spiral, canting or other order lies lower.", "The remaining notes are on the crystal's structure and ground state.", "The crystal's relaxation moved far from the starting structure.", "The crystal's strongest bonds, judged by their lengths, formed layers before its relaxation, and now form a three-dimensional network."]}, "run_times": {"this_property": ["r²SCAN+U+rVV10 single point, 14 runs (24 atoms, spin-polarised): from 12 s (30 k-points) to 21 s (36 k-points) on 16 vCPUs (AMD EPYC), summing to 3.6 min.", "UppASD, classical Heisenberg Monte Carlo temperature scan with the model's ground state and spin waves (2 spins and 8 couplings per cell, supercells of some thousands of spins): 15 s on 16 vCPUs (Intel Xeon).", "Together these used 62 vCPU-minutes."]}}